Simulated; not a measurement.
{"formula": "In4GaBr5", "space_group": "I4/m", "property": "relaxed structure and formation energy", "method": {"name": "r²SCAN+rVV10", "program": "dft"}, "notes": ["A learned potential took the relaxation's first steps, and DFT finished it. No distortion of lower symmetry was looked for, except any that an order of spins or orbitals brings, so the crystal may be unstable against one.", "The hull is built from a list of measured and predicted phases of these elements, in the same method. Most of those were relaxed by a learned potential and then loosely by DFT, which in a few left the potential's cell as it was.", "A label such as Br1 counts that element's sites, in the structure's order.", "The formation energy is relative to fcc In, α-Ga and solid Br₂.", "Our list of phases has no other structure of this formula, so none was compared.", "The gap of a halide in r²SCAN+rVV10 is typically 25 to 35% too narrow, by our tests."], "structure": {"cell": {"a": 10.279, "c": 6.372}, "sites": [["In", "8h", 0.1912, 0.4091, 0], ["Ga", "2a", 0, 0, 0], ["Br", "2b", 0, 0, 0.5], ["Br", "8h", 0.1211, 0.7311, 0]], "relaxed_in": "r²SCAN+rVV10", "before_relaxation": {"source": "a calculated one from the Alexandria database", "space_group": "I4", "cell": {"a": 10.45, "c": 6.628}, "sites": [["In", "8c", 0.0993, 0.3002, 0], ["Ga", "2a", 0, 0, 0.4902], ["Br", "2a", 0, 0, 0.0225], ["Br", "8c", 0.1013, 0.2859, 0.499]]}}, "values": {"formation_energy_eV_per_atom": -0.626, "energy_above_hull_meV_per_atom": 100, "cohesive_energy_eV_per_atom": 2.73, "band_gap_eV": 1.51, "gap_is_direct": true, "least_direct_gap_eV": 1.51, "density_g_per_cm3": 4.58, "volume_Å3_per_atom": 33.66, "magnetic_order": "none", "dimensions_of_bonding": 3, "is_polar": false, "nearest_neighbours_Å": {"Ga–Br": 3.03, "In–Br": 3.07}, "neighbours": {"In": "6 Br at 3.07 to 3.52 Å [InBr₆ octahedron, uneven bonds, angles 81 to 102°]", "Ga": "6 Br (4 at 3.03 and 2 at 3.19 Å) [GaBr₆ octahedron]", "Br1": "2 Ga at 3.19 Å and 4 In at 3.31 Å", "Br2": "1 Ga at 3.03 Å and 5 In at 3.07 to 3.52 Å"}, "lowest_mixture_of_other_formulas": [{"formula": "InBr", "space_group": "Cmcm", "share_of_atoms": 0.7, "formation_energy_eV_per_atom": -0.741, "structure_is_from": "the Materials Project"}, {"formula": "InGaBr3", "space_group": "P2_1/c", "share_of_atoms": 0.25, "formation_energy_eV_per_atom": -0.829, "structure_is_from": "OQMD"}, {"formula": "Ga", "share_of_atoms": 0.05}], "energy_above_that_mixture_meV_per_atom": 100}, "notes_on_the_results": {"notes": ["The crystal's relaxation began in space group I4 with 10 atoms in the primitive cell, and ended within 0.03 Å of the higher symmetry of space group I4/m.", "Through its 6 Br, In shares edges with 9 In and 3 Ga, and corners with 5 In (In–Br–In 162 to 180°) and 1 Ga. Through its 6 Br, Ga shares edges with 12 In, and corners with 4 In and 2 Ga (Ga–Br–Ga 180°).", "No moments survive from a start with parallel spins.", "The band gap is direct, at the zone-boundary point k = (0.5, 0, 0.5). Here k is in the reciprocal axes of the conventional cell."], "on_the_method": {"known_error": "On compounds with a large volume per atom in our tests, it missed measured formation enthalpies by 0.06 eV per atom and volumes by 1.7% on average. Its competing phases and elements may have used any of our builds. Put on one zero, their energies agreed within 0.13 meV per atom in nine of ten, but about one magnetic run in fifty ended in another state."}}, "run_times": {"relaxation_and_ground_state": ["The learned potential PET-MAD, first guess at the structure, which DFT may not use (10 atoms): 9 s on 4 vCPUs (AMD EPYC).", "r²SCAN+rVV10 single point (10 atoms, 32 k-points, spin-polarised): 30 s on 4 vCPUs (Intel Xeon).", "r²SCAN+rVV10 relaxation, 2 runs (10 atoms, 32 k-points): 33 s (5 steps) and 36 s (8 steps) on 4 vCPUs (Intel Xeon).", "r²SCAN+rVV10 relaxation (10 atoms, 108 k-points, 2 steps): 12 s on 16 vCPUs (Intel Xeon).", "r²SCAN+rVV10 single point with band energies, 2 runs (10 atoms, 32 k-points): 36 s (bands at 24 k-points) and 41 s (bands at 38 k-points) on 4 vCPUs (Intel Xeon).", "Together these used 16 vCPU-minutes."]}}